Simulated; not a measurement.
{"formula": "Hf5Au3", "space_group": "P4/mmm", "property": "relaxed structure and formation energy", "method": {"name": "r²SCAN", "program": "our DFT code", "known_error": "On alloys and other crystals with few anions or none in our tests, it missed measured formation enthalpies by 0.05 eV per atom and volumes by 1.5% on average. Its competing phases and elements may have used any of our builds. Put on one zero, their energies agreed within 0.13 meV per atom in nine of ten, but about one magnetic run in fifty ended in another state."}, "notes": ["A learned potential took the relaxation's first steps, and DFT finished it. No distortion of lower symmetry was looked for, except any that an order of spins or orbitals brings, so the crystal may be unstable against one.", "The values with spin–orbit coupling rest on a further run, with no atom moved and the spins started along c. All the others leave it out. In our tests on six compounds, our DFT code and VASP differed by 0.01 eV per atom on average in the coupling's effect on the formation energy.", "The hull is built from a list of measured and predicted phases of these elements, in the same method. Most of those were relaxed by a learned potential and then loosely by DFT, which in a few left the potential's cell as it was.", "In our tests the cohesive energies of 22 transition metals missed by 0.4 eV per atom on average, and a compound carries its elements' errors in proportion.", "The states at the Fermi level are averaged over about 0.1 eV.", "A label such as Hf1 counts that element's sites, in the structure's order.", "The formation energy is relative to hcp Hf and fcc Au.", "Our list of phases has no other structure of this formula, so none was compared."], "caution": "Some of these results are doubtful; see the notes after them.", "values": {"formation_energy_eV_per_atom": -0.445, "energy_above_hull_meV_per_atom": 47, "cohesive_energy_eV_per_atom": 5.7, "band_gap_eV": 0.0, "states_at_fermi_level_per_eV_per_atom": 0.62, "unenhanced_sommerfeld_coefficient_mJ_per_K2_per_mol_of_atoms": 1.47, "density_g_per_cm3": 15.35, "volume_Å3_per_atom": 20.06, "magnetic_order": "antiferromagnetic", "kind_of_order_is_decided_in_this_method": false, "net_moment_μB_per_formula_unit": 0.0, "formation_energy_with_spin_orbit_eV_per_atom": -0.464, "band_gap_with_spin_orbit_eV": 0.0, "states_at_fermi_level_with_spin_orbit_per_eV_per_atom": 0.57, "dimensions_of_bonding": 3, "is_polar": false, "nearest_neighbours_Å": {"Hf–Au": 2.93}, "neighbours": {"Hf1": "8 Au at 2.98 Å and 6 Hf (4 at 3.23 and 2 at 3.75 Å)", "Hf2": "4 Au at 2.93 Å and 9 Hf (4 at 3.07, 4 at 3.23 and 1 at 3.75 Å)", "Hf3": "4 Au at 2.97 Å and 9 Hf (4 at 3.07, 4 at 3.23 and 1 at 3.78 Å)", "Au1": "8 Hf at 2.97 Å and 4 Au at 3.23 Å [cuboctahedron]", "Au2": "8 Hf (4 at 2.93 and 4 at 2.98 Å) and 4 Au at 3.23 Å [cuboctahedron]"}, "lowest_mixture_of_other_formulas": [{"formula": "Hf2Au", "space_group": "I4/mmm", "share_of_atoms": 0.75, "formation_energy_eV_per_atom": -0.461, "structure_is_from": "the Materials Project"}, {"formula": "HfAu", "space_group": "P4/nmm", "share_of_atoms": 0.25, "formation_energy_eV_per_atom": -0.584, "structure_is_from": "the Materials Project"}], "energy_above_that_mixture_meV_per_atom": 47}, "structure": {"cell": {"a": 3.23, "c": 15.382}, "sites": [["Hf", "1a", 0, 0, 0], ["Hf", "2g", 0, 0, 0.2439], ["Hf", "2h", 0.5, 0.5, 0.3771], ["Au", "1b", 0, 0, 0.5], ["Au", "2h", 0.5, 0.5, 0.1248]], "relaxed_in": "r²SCAN", "before_relaxation": {"source": "a calculated one from the Alexandria database", "space_group": "P4/mmm", "cell": {"a": 3.254, "c": 15.347}, "sites": [["Hf", "1a", 0, 0, 0], ["Hf", "2g", 0, 0, 0.2434], ["Hf", "2h", 0.5, 0.5, 0.3764], ["Au", "1b", 0, 0, 0.5], ["Au", "2h", 0.5, 0.5, 0.1244]]}}, "notes_on_the_results": {"notes": ["The relaxed crystal is itself among the listed phases, one from Alexandria.", "The magnetic order is undecided, since the lowest states are too close to rank with confidence. DFT often gives a metal weak moments that the real one lacks, so this one's may not be real.", "The moments vanish in a run with spin–orbit coupling, so the magnetic order that is given may exist only without it."]}, "run_times": {"relaxation_and_ground_state": ["The learned potential PET-MAD, first guess at the structure, which DFT may not use (8 atoms): 10 s on 4 vCPUs (Intel Xeon).", "Our DFT code, r²SCAN single point, 13 runs: from 5 s (8 atoms, 256 k-points, light settings) to 1.8 min (16 atoms, 288 k-points, spin-polarised) on 4 vCPUs, summing to 7.5 min.", "Our DFT code, r²SCAN single point, 2 runs (spin-polarised, light settings): 39 s (16 atoms, 128 k-points) and 55 s (32 atoms, 64 k-points) on 16 vCPUs (AMD EPYC).", "Our DFT code, r²SCAN relaxation, 4 runs (8 atoms): from 45 s (576 k-points, 4 steps) to 1.9 min (256 k-points, 7 steps) on 4 vCPUs, summing to 4.7 min.", "Our DFT code, r²SCAN single point with band energies (16 atoms, 288 k-points, bands at 102 k-points, spin-polarised): 3.1 min on 4 vCPUs (Intel Xeon 6975P-C).", "Our DFT code, r²SCAN single point with density of states (16 atoms, 81 k-points, 648-point k-mesh for the density of states, spin-polarised): 1.8 min on 16 vCPUs (Intel Xeon).", "Our DFT code, r²SCAN+SOC single point with density of states, 2 runs (16 atoms, 81 k-points, 648-point k-mesh for the density of states): 61 to 64 min each on 4 vCPUs (Intel Xeon 6975P-C).", "Our DFT code, r²SCAN+SOC single point with density of states (16 atoms, 81 k-points, 648-point k-mesh for the density of states): 1.9 min on one H100 GPU.", "Together these used 10 vCPU-hours and 1.9 min of an H100."]}}